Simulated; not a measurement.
{"formula": "Sc4Pt3Cu", "space_group": "Pm", "property": "electric field gradients and quadrupole couplings", "method": {"name": "r²SCAN", "program": "dft", "known_error": "These runs use's own PAW data, which differ from the ground state's."}, "notes": ["The gradients are for atoms at rest. Vzz is the tensor's principal value of largest size. A coupling is the size of eQVzz/h, for the isotope's tabulated quadrupole moment Q (Stone, IAEA, INDC(NDS)-0833, 2021). A site's number counts its element's sites in the structure's order.", "Spin–orbit coupling is left out, which can move the gradients at and beside Pt. In our tests it moved some heavy elements' by next to nothing, and Bi's in Bi₂Se₃ by over half."], "caution": "Some of these results are doubtful; see the notes after them.", "structure": {"cell": {"a": 5.231, "b": 4.376, "c": 6.423, "beta": 90.33}, "sites": [["Sc", "1a", 0, 0, 0], ["Sc", "1a", 0.2169, 0, 0.4894], ["Sc", "1b", 0.5022, 0.5, 0.8575], ["Sc", "1b", 0.7065, 0.5, 0.3589], ["Pt", "1a", 0.5165, 0, 0.1276], ["Pt", "1a", 0.7183, 0, 0.6446], ["Pt", "1b", 0.1891, 0.5, 0.2196], ["Cu", "1b", 0.0037, 0.5, 0.7099]], "relaxed_in": "r²SCAN", "starting_structure": "a calculated one, made by putting other elements into a structure from the Materials Project or the Crystallography Open Database and relaxing it with the learned potential PET-OMat"}, "values": {"sites": {"Sc1": {"Vzz_1e21_V_per_m2": -3.16, "asymmetry": 0.5, "isotope": "45Sc", "quadrupole_coupling_size_MHz": 16.8, "highest_NQR_line_MHz": 3.51}, "Sc2": {"Vzz_1e21_V_per_m2": -2.41, "asymmetry": 0.7, "isotope": "45Sc", "quadrupole_coupling_size_MHz": 12.8, "highest_NQR_line_MHz": 2.61}, "Sc3": {"Vzz_1e21_V_per_m2": 4.0, "asymmetry": 0.23, "isotope": "45Sc", "quadrupole_coupling_size_MHz": 21.3, "highest_NQR_line_MHz": 4.54}, "Sc4": {"Vzz_1e21_V_per_m2": 1.49, "asymmetry": 0.7, "isotope": "45Sc", "quadrupole_coupling_size_MHz": 7.92, "highest_NQR_line_MHz": 1.61}, "Pt1": {"Vzz_1e21_V_per_m2": -17.5, "asymmetry": 0.64, "Vzz_axis": "along b"}, "Pt2": {"Vzz_1e21_V_per_m2": -25.9, "asymmetry": 0.54, "Vzz_axis": "along b"}, "Pt3": {"Vzz_1e21_V_per_m2": -15.6, "asymmetry": 0.84, "Vzz_axis": "along b"}, "Cu": {"Vzz_1e21_V_per_m2": -4.98, "asymmetry": 0.39, "isotope": "63Cu", "quadrupole_coupling_size_MHz": 26.5, "highest_NQR_line_MHz": 13.6}}}, "ground_state": {"method": "r²SCAN", "program": "dft", "energy_above_hull_meV_per_atom": 19, "magnetic_order": "none"}, "notes_on_the_results": {"notes": ["By Löwdin's projections in the DFT code, Pt1's d orbitals hold 9.06 electrons, and dxy + dx²−y² − (dxz + dyz)/2 − dz² is +0.03, with z along the axis of Vzz; Pt2's d orbitals hold 9.07 electrons, and dxy + dx²−y² − (dxz + dyz)/2 − dz² is +0.02, with z along the axis of Vzz; Pt3's d orbitals hold 9.06 electrons, and dxy + dx²−y² − (dxz + dyz)/2 − dz² is +0.03, with z along the axis of Vzz. These counts move charge from anions to cations, so they compare only between sites with like neighbours, and to about 0.03 electron. A positive imbalance makes Vzz more positive, but uneven p orbitals, which aren't counted, often outweigh it.", "The gradient at Pt1, Pt2 and Pt3 is what is left of large parts that cancel.", "At Sc1, Sc2, Sc3, Sc4 and Cu, a coarser mesh of k-points may change the gradient by up to a quarter, or by 0.04 × 10²¹ V/m² where it is small.", "We haven't compared a gradient at Pt1, Pt2 and Pt3 with measurement, so the known error doesn't cover it.", "Where the asymmetry is near 1, Vzz's sign and axis say little.", "The remaining notes are on the crystal's structure and ground state.", "Another structure of this formula, one from Alexandria in space group R-3m, lies 12 meV per atom below the crystal."]}, "run_times": {"this_property": ["r²SCAN single point with electric field gradients (8 atoms, 2,574 k-points): 66 s on 16 vCPUs (Intel Xeon).", "r²SCAN single point with electric field gradients on a coarser k-mesh as a check (8 atoms, 1,200 k-points): 3.9 min on 4 vCPUs (Intel Xeon).", "r²SCAN single point (8 atoms, 588 k-points): 26 s on 16 vCPUs (AMD EPYC).", "Together these used 40 vCPU-minutes."]}}